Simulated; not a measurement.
{"formula": "AlPO4", "space_group": "P2_1", "property": "lattice thermal conductivity", "of": {"temperature_K": 300}, "method": {"name": "the phonons' Boltzmann equation by relaxation times, with three-phonon and isotope scattering, and wave-like tunnelling between branches, on forces from r²SCAN", "program": "The DFT code and phono3py 4.13, with our own scripts for the force constants", "known_error": "In our tests near 300 K, some in PBEsol, crystals that were too anharmonic for this method or had imaginary modes came out at 0.3 to 4 times the measured value."}, "notes": ["An element's sites are numbered in the order in which the structure lists them.", "Wavevectors q are in the reciprocal axes of the conventional cell.", "The remaining notes are on the crystal's structure and ground state.", "A real form can lie above another if it is made at high pressure or temperature. DFT can also misrank two forms, as r²SCAN puts rutile above anatase, and hcp Co above bcc.", "The gap in r²SCAN is typically 20 to 30% too narrow, by our tests."], "caution": "Some of these results are doubtful; see the notes after them.", "values": {"conductivity_W_per_m_K": null}, "structure": {"cell": {"a": 4.982, "b": 8.299, "c": 5.09, "beta": 119.03}, "sites": [["Al", "2a", 0.0743, 0, 0.3319], ["P", "2a", 0.2536, 0.6258, 0.3234], ["O", "2a", 0.0687, 0.5162, 0.418], ["O", "2a", 0.1501, 0.7994, 0.308], ["O", "2a", 0.203, 0.5718, 1.0158], ["O", "2a", 0.4049, 0.1149, 0.4502]], "relaxed_in": "r²SCAN", "starting_structure": "a calculated one from the Materials Project"}, "ground_state": {"method": "r²SCAN", "program": "dft", "energy_above_hull_meV_per_atom": 10, "magnetic_order": "none"}, "notes_on_the_results": {"notes": ["The conductivity isn't settled, since the fitted force constants give imaginary phonons, among them one of 18i cm⁻¹ at q = (1/4, 0, 0) (in the Brillouin zone of P2_1), with 71% of its kinetic energy on O (35% on O2 and 18% on O1), 17% on P and 12% on Al, so the crystal may be unstable at 0 K in this method, though the error from the fit or the k-points can be as large in a soft mode.", "With the imaginary modes simply left out, phono3py gives 1.8 W/(m K) at 300 K, as a mean over directions, with principal values from 1.5 to 1.9. That is by relaxation times and tunnelling, and without four-phonon scattering. It may be far off, and counts as no value. In our test in DFT, five real crystals with modes of up to 110i cm⁻¹ came out at 0.3 to 1.9 times their measured conductivities.", "Its harmonic spectrum, by frozen waves, leaves it unsettled whether any mode is imaginary. The lowest came out at 6i cm⁻¹ at q = (1/5, 2/5, 2/5).", "The remaining notes are on the crystal's structure and ground state.", "The crystal lies 10 meV per atom above another structure of this formula, a measured one (COD 9010367) in space group P3_121."]}, "run_times": {"this_property": ["Drawing of randomly displaced supercells: 3 s on 4 vCPUs (AMD EPYC).", "r²SCAN single point, 84 runs: from 9 s (36 atoms, 6 k-points) to 19 s (60 atoms, 4 k-points) on 4 vCPUs (AMD EPYC), summing to 18 min.", "r²SCAN single point, 62 runs: from 6 s (48 atoms, 2×2×2 k-mesh) to 10 s (60 atoms, 6 k-points) on 16 vCPUs (AMD EPYC), summing to 7.8 min.", "r²SCAN DFPT permittivity and Born charges with their ground state (12 atoms, 48 k-points, further k-points of its own for the field's response): 10 s on 16 vCPUs (AMD EPYC).", "phono3py, harmonic phonons, after a fit of force constants to given forces (12 atoms, 693 q-points): 2.4 min on 16 vCPUs (AMD EPYC).", "phono3py, phonon Boltzmann transport by relaxation times with three-phonon scattering, after a fit of force constants to given forces (12 atoms, 693 q-points): 5.7 min on 16 vCPUs (AMD EPYC).", "Together these used 5.5 vCPU-hours."]}}